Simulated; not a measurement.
{"formula": "SrLa3Sb3", "space_group": "P2_13", "property": "Bader charges", "method": {"name": "r²SCAN+rVV10, with Bader's analysis of the density", "program": "our DFT code", "known_error": "In our tests on over 100 crystals, our DFT code's and VASP's mean charges of an element differed by 0.01 e in the median, and by about 0.3 e at most, in perchlorates, where our DFT code's match a calculation with all the electrons."}, "notes": ["Sites are numbered by element in the order of the structure's list, and are given only where an element's atoms differ by 0.05 e or more.", "A Bader charge is not an oxidation state: in a salt it's usually smaller, and in an alloy it also counts how the atoms share the space.", "Our own script averages the atoms' charges, and gives any maximum of the density on a bond between two like atoms of a non-metal or metalloid to those atoms.", "Electrons between the atoms, as in an electride, count as an atom's unless the density has a maximum there.", "The values leave out spin–orbit coupling."], "caution": "The crystal's structure or ground state is in some doubt; see the notes after the results.", "values": {"mean_charges_e": {"Sr": 1.33, "La": 1.35, "Sb": -1.79}, "charges_of_unlike_sites_e": {"La1": 1.33, "La2": 1.33, "La3": 1.4}, "mean_basin_volumes_Å3": {"Sr": 20.4, "La": 26.2, "Sb": 44.4}}, "structure": {"cell": {"a": 9.756}, "sites": [["Sr", "4a", 0.3197, 0.3197, 0.3197], ["La", "4a", 0.0709, 0.0709, 0.0709], ["La", "4a", 0.5708, 0.5708, 0.5708], ["La", "4a", 0.8219, 0.8219, 0.8219], ["Sb", "12b", 0.0035, 0.7493, 0.127]], "relaxed_in": "r²SCAN+rVV10", "starting_structure": "a calculated one from the Alexandria database"}, "ground_state": {"method": "r²SCAN+rVV10", "program": "our DFT code", "energy_above_hull_meV_per_atom": 32, "magnetic_order": "ferromagnetic"}, "notes_on_the_results": {"notes": ["The remaining notes are on the crystal's structure and ground state.", "DFT often gives a metal weak moments that the real one lacks, so this one's may not be real."]}, "run_times": {"this_property": ["Our DFT code, r²SCAN+rVV10 single point with Bader charges (28 atoms, 5×5×5 k-mesh, spin-polarised): 5.5 min on 16 vCPUs (Intel Xeon)."]}}